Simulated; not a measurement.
{"material": "amorphous SiO₂/largely crystalline HfO₂ with an oxide layer of Sn, at 3.6×10¹⁴ cations/cm²", "family": "thinner and thicker dipole layers between amorphous silica and largely crystalline hafnia", "design": {"dopant": "Sn", "codopant": null, "share": 50, "cations": 4}, "added_cations_1e14_per_cm2": {"Sn": 3.63}, "method": "Learned potentials made this structure. NEP89 quenched the two films, and PET-MAD relaxed them, and then, with every mass set to 25 u, melted the middle of the stack at 5000 K, held it at 3200 K for 4.5 ps, cooled it to 1400 K in 9 ps and then to 100 K, and relaxed it. r²SCAN at 500 eV (PAW, Γ point, dipole correction) then relaxed it for up to 12 steps, towards 0.12 eV/Å. Atoms tagged 0 stayed where the potentials put them, and those tagged 2 moved as one body. The undoped stacks' and crystalline oxides' values were calculated beforehand in the DFT code, with the same PAW files. A threshold shift is the vacuum step of a blank, which is the same stack with a layer of HfO₂, less this stack's. The blank's layer has as many cations as this one. What HSE06 adds to the blank is taken from a blank with eight. No cell was tested for whether bonds still join the silica to the hafnia.", "check_against_measurements": "At this dose the method failed its check. With La, Al and Y, mean shifts from the blank were 0.165 V off, where predicting no shift gives 0.166, though the three came out in the measured order. From the stack with no layer, which wasn't the check's zero, they were 0.05 V off. The measured values were interpolated or scaled from other doses, and the other elements and quantities are unchecked at this one. No measured shift was compared for Sn.", "limits": "There is no silicon channel, gate metal or fixed charge, and the layer was put at the interface by hand. The potentials have no explicit long-range electrostatics. PET-MAD's energies favour large dipoles more than r²SCAN's do, so it probably exaggerates differences between layers. The slab's free faces can set its gap. The melt's height is fixed by an assumed volume for each oxide, which the added thickness mostly repeats.", "note": "This is one small glass. Its step scatters from glass to glass by 0.6 to 1.2 V, depending on the layer, so only the mean of many is a prediction. A state's shares are as the DFT code divides it among the atoms, and another division would give other shares.", "zero_of_the_shifts": "The blank only adds HfO₂ to HfO₂, which should shift nothing, yet its vacuum step lies 0.21 ± 0.05 V from that of the stack with no layer, for an unknown cause. So the zero of these shifts is unsure by about that much, and those from the blank were mostly more negative than the measured ones. This layer's mean shift is negative from the blank and positive from the stack with no layer, so the calculation doesn't show which way it moves a threshold.", "threshold_shift_of_all_cells_V": {"mean": -0.082, "standard_error": 0.066, "cells": 118, "mean_from_the_stack_with_no_layer": 0.111}, "r2SCAN": {"vacuum_step_hafnia_less_silica_eV": -1.504, "slab_gap_eV": 2.251, "highest_filled_state_shares": {"Si": 0.0, "O": 0.94, "Hf": 0.05, "Sn": 0.0}, "lowest_empty_state_shares": {"Si": 0.01, "O": 0.55, "Hf": 0.06, "Sn": 0.38}, "threshold_shift_V": 0.064, "largest_force_left_eV_per_angstrom": 0.253, "dopants": {"Sn": {"effective_coordination_number": 4.72, "oxygen_bond_angstrom": 2.023, "share_of_its_oxygens_on_Si": 0.22, "share_of_its_oxygens_on_Hf": 0.83}}, "Si_O_Si_bridges": 43, "oxygens_on_one_Si": 11, "O_O_bonds": 0}, "structure_from_the_learned_potentials": {"cell_angstrom": [10.5, 10.5, 28.0], "elements": "Si Si Si O O Si O Si O O O O O Si O Si O Si O O O Si O O Si O O O O O Si Si Si O Si Si O Si O O O O Si O Si O O O O O Si Si O O O Si Si O O O Si O O Si O O O O O O O O O O Hf O Hf Hf Hf O O Hf O O O O O O Hf Hf O Hf Hf O O Hf Hf O O Hf Hf Hf O O O Hf O Hf O Hf Hf O O O O O Hf O O Hf O O O O O O O O O O Hf O O O O O Hf O O Hf O O O Hf Sn O O Sn O O O O Sn O Sn O", "tags": "011111111000010101011101111100100011001111100111110000000001000010010111211122221121122112212122121221212111221211121122111121211211222121222221111111111111", "positions_angstrom": [[6.223, 4.49, 6.566], [6.544, 4.433, 9.66], [8.653, 2.574, 11.01], [5.566, 4.232, 13.301], [2.738, 4.666, 14.687], [0.347, 5.671, 11.0], [0.747, 5.034, 9.556], [9.377, 5.781, 15.812], [1.153, 4.915, 12.168], [4.187, 0.811, 5.916], [7.568, 8.087, 6.017], [6.368, 3.982, 8.094], [7.666, 4.291, 5.818], [3.245, 9.174, 12.606], [9.73, 7.758, 7.498], [4.341, 1.313, 11.96], [4.166, 2.169, 8.11], [7.097, 0.172, 11.617], [9.373, 4.705, 7.753], [8.011, 1.116, 10.692], [9.871, 1.559, 16.521], [9.344, 9.053, 12.336], [4.89, 8.663, 6.371], [10.423, 9.661, 11.258], [7.926, 6.451, 11.238], [7.239, 5.908, 9.855], [6.65, 6.548, 12.247], [5.9, 0.993, 12.423], [3.679, 10.112, 8.209], [10.27, 10.38, 7.226], [6.919, 9.452, 9.001], [9.988, 9.17, 8.24], [6.169, 7.696, 6.826], [6.127, 0.39, 8.391], [5.11, 6.86, 12.636], [4.639, 4.26, 11.959], [9.416, 6.224, 5.469], [9.2, 7.764, 5.964], [9.768, 2.986, 9.932], [4.028, 5.796, 12.011], [8.093, 10.031, 12.714], [2.466, 9.096, 11.192], [1.058, 8.762, 10.498], [8.571, 9.499, 8.917], [10.389, 3.931, 8.765], [4.652, 8.392, 12.336], [6.515, 9.548, 10.583], [7.402, 3.519, 10.668], [0.766, 7.214, 10.849], [9.261, 5.506, 11.401], [9.216, 4.729, 6.122], [3.746, 9.859, 6.589], [6.428, 7.874, 8.45], [5.076, 3.48, 5.961], [2.205, 9.547, 6.049], [0.645, 10.102, 5.893], [0.906, 2.618, 6.223], [0.977, 9.071, 8.86], [0.717, 1.18, 5.421], [5.111, 4.259, 10.4], [3.995, 2.358, 6.49], [5.842, 6.102, 6.528], [2.51, 2.918, 6.098], [4.596, 0.791, 8.872], [4.281, 0.904, 10.418], [0.59, 2.769, 7.843], [10.373, 3.712, 5.547], [6.143, 0.935, 17.336], [10.183, 8.895, 5.198], [3.457, 0.288, 12.859], [0.746, 2.431, 14.431], [2.596, 8.518, 13.966], [9.78, 4.692, 20.98], [6.438, 4.134, 17.504], [5.735, 1.089, 15.388], [1.559, 9.915, 16.251], [1.03, 0.557, 21.273], [6.279, 8.466, 22.37], [2.775, 3.219, 22.372], [6.279, 9.939, 20.981], [4.954, 6.721, 14.246], [6.526, 6.099, 17.783], [6.279, 1.967, 20.787], [9.971, 7.381, 16.665], [3.966, 8.513, 17.618], [4.527, 1.922, 22.745], [1.029, 1.927, 22.745], [4.409, 0.046, 19.195], [0.952, 4.559, 14.046], [9.779, 3.221, 22.372], [2.78, 9.942, 20.987], [2.63, 9.953, 18.289], [6.276, 3.218, 22.372], [10.203, 4.772, 16.784], [1.029, 7.175, 22.746], [9.782, 8.47, 22.374], [6.46, 2.568, 18.632], [2.78, 1.97, 20.787], [4.748, 2.744, 15.478], [4.529, 0.556, 21.272], [4.527, 5.804, 21.266], [2.9, 6.558, 18.242], [6.282, 7.216, 20.783], [4.655, 6.104, 19.133], [8.025, 1.923, 22.744], [10.047, 7.852, 18.634], [0.826, 5.925, 19.149], [2.726, 3.023, 18.762], [8.03, 7.173, 22.739], [1.028, 5.809, 21.27], [6.219, 9.809, 18.643], [1.025, 4.37, 22.799], [6.804, 8.148, 17.934], [1.098, 0.5, 19.18], [7.818, 6.059, 16.133], [4.528, 4.364, 22.793], [0.792, 8.157, 15.24], [0.628, 2.933, 18.733], [9.785, 1.972, 20.789], [2.78, 8.468, 22.372], [4.616, 2.947, 19.128], [8.631, 7.884, 11.451], [9.578, 9.662, 18.244], [8.377, 5.935, 19.008], [8.027, 4.365, 22.795], [2.712, 4.649, 17.752], [9.782, 9.942, 20.986], [8.509, 2.971, 18.715], [2.306, 7.178, 16.207], [6.278, 4.689, 20.98], [4.071, 8.008, 15.598], [2.743, 1.519, 17.314], [4.53, 7.171, 22.739], [2.778, 7.219, 20.785], [9.79, 7.221, 20.786], [4.805, 6.148, 16.534], [8.028, 5.804, 21.268], [1.521, 8.305, 18.632], [2.776, 4.692, 20.984], [8.029, 0.554, 21.272], [4.531, 9.612, 22.797], [8.028, 9.614, 22.798], [1.031, 9.618, 22.802], [9.723, 1.205, 18.596], [4.67, 4.692, 15.079], [4.911, 9.79, 15.277], [9.19, 2.562, 12.526], [1.278, 1.369, 16.015], [7.56, 1.39, 14.842], [10.132, 8.802, 13.723], [7.751, 0.591, 19.204], [3.812, 2.833, 12.125], [9.104, 2.447, 14.52], [0.059, 6.301, 14.631], [9.86, 4.485, 18.686], [9.29, 4.394, 14.58]]}, "structure_after_r2SCAN": {"cell_angstrom": [10.5, 10.5, 28.0], "elements": "Si Si Si O O Si O Si O O O O O Si O Si O Si O O O Si O O Si O O O O O Si Si Si O Si Si O Si O O O O Si O Si O O O O O Si Si O O O Si Si O O O Si O O Si O O O O O O O O O O Hf O Hf Hf Hf O O Hf O O O O O O Hf Hf O Hf Hf O O Hf Hf O O Hf Hf Hf O O O Hf O Hf O Hf Hf O O O O O Hf O O Hf O O O O O O O O O O Hf O O O O O Hf O O Hf O O O Hf Sn O O Sn O O O O Sn O Sn O", "tags": "011111111000010101011101111100100011001111100111110000000001000010010111211122221121122112212122121221212111221211121122111121211211222121222221111111111111", "positions_angstrom": [[6.223, 4.49, 6.566], [6.608, 4.425, 9.656], [8.7, 2.534, 10.98], [5.686, 4.123, 13.354], [2.961, 4.669, 14.597], [0.454, 5.679, 10.95], [0.784, 5.045, 9.493], [9.495, 5.691, 15.548], [1.322, 4.907, 12.057], [4.187, 0.811, 5.916], [7.568, 8.087, 6.017], [6.368, 3.982, 8.094], [7.666, 4.291, 5.818], [3.331, 9.121, 12.5], [9.73, 7.758, 7.498], [4.348, 1.308, 11.962], [4.166, 2.169, 8.11], [7.109, 0.154, 11.59], [9.373, 4.705, 7.753], [7.962, 1.122, 10.645], [10.111, 1.469, 16.199], [9.378, 9.056, 12.282], [4.89, 8.663, 6.371], [10.474, 9.685, 11.24], [8.034, 6.431, 11.16], [7.349, 5.888, 9.774], [6.762, 6.486, 12.157], [5.914, 0.95, 12.478], [3.679, 10.112, 8.209], [10.27, 10.38, 7.226], [6.918, 9.453, 8.99], [9.988, 9.17, 8.24], [6.169, 7.696, 6.826], [6.127, 0.39, 8.391], [5.248, 6.838, 12.601], [4.746, 4.225, 12.019], [9.416, 6.224, 5.469], [9.2, 7.764, 5.964], [9.824, 2.956, 9.923], [4.148, 5.754, 12.058], [8.112, 10.017, 12.679], [2.536, 9.128, 11.099], [1.103, 8.778, 10.477], [8.571, 9.499, 8.917], [10.389, 3.931, 8.765], [4.729, 8.343, 12.221], [6.517, 9.535, 10.573], [7.498, 3.544, 10.67], [0.848, 7.233, 10.848], [9.375, 5.511, 11.357], [9.216, 4.729, 6.122], [3.746, 9.859, 6.589], [6.428, 7.874, 8.45], [5.076, 3.48, 5.961], [2.205, 9.547, 6.049], [0.645, 10.102, 5.893], [0.906, 2.618, 6.223], [0.977, 9.071, 8.86], [0.717, 1.18, 5.421], [5.21, 4.233, 10.451], [3.995, 2.358, 6.49], [5.842, 6.102, 6.528], [2.51, 2.918, 6.098], [4.596, 0.791, 8.872], [4.337, 0.898, 10.426], [0.59, 2.769, 7.843], [10.373, 3.712, 5.547], [6.078, 0.798, 16.974], [10.183, 8.895, 5.198], [3.495, 0.237, 12.837], [0.941, 2.467, 14.204], [2.653, 8.412, 13.811], [9.79, 4.532, 20.668], [6.167, 3.938, 16.772], [5.791, 0.951, 14.933], [1.759, 9.904, 16.016], [1.04, 0.398, 20.961], [6.289, 8.306, 22.058], [2.785, 3.059, 22.06], [6.289, 9.78, 20.669], [5.227, 6.73, 14.195], [6.596, 6.032, 17.503], [6.289, 1.807, 20.476], [10.038, 7.25, 16.48], [4.156, 8.563, 17.438], [4.537, 1.763, 22.433], [1.039, 1.768, 22.434], [4.437, 0.082, 18.927], [1.187, 4.562, 13.938], [9.789, 3.061, 22.061], [2.79, 9.782, 20.675], [2.686, 9.911, 18.055], [6.286, 3.058, 22.06], [10.329, 4.652, 16.5], [1.039, 7.016, 22.434], [9.792, 8.31, 22.062], [6.423, 2.432, 18.17], [2.79, 1.81, 20.475], [4.468, 2.344, 15.107], [4.539, 0.396, 20.96], [4.537, 5.644, 20.954], [2.994, 6.447, 17.978], [6.292, 7.056, 20.471], [4.717, 5.947, 18.881], [8.035, 1.763, 22.432], [10.161, 7.805, 18.397], [0.828, 5.815, 18.858], [2.774, 2.971, 18.581], [8.04, 7.013, 22.427], [1.038, 5.649, 20.958], [6.145, 9.681, 18.258], [1.035, 4.21, 22.487], [6.868, 8.004, 17.627], [1.088, 0.382, 18.897], [7.931, 5.914, 15.954], [4.538, 4.204, 22.482], [0.872, 8.132, 15.115], [0.654, 2.837, 18.501], [9.795, 1.812, 20.477], [2.79, 8.308, 22.06], [4.702, 2.98, 18.862], [8.693, 7.893, 11.373], [9.662, 9.575, 17.86], [8.281, 5.653, 18.756], [8.037, 4.205, 22.483], [2.758, 4.55, 17.491], [9.792, 9.782, 20.674], [8.455, 2.874, 18.252], [2.384, 7.164, 16.071], [6.288, 4.53, 20.668], [4.18, 7.92, 15.401], [2.821, 1.468, 17.193], [4.54, 7.011, 22.427], [2.788, 7.059, 20.474], [9.8, 7.062, 20.474], [4.772, 6.137, 16.428], [8.038, 5.644, 20.956], [1.6, 8.226, 18.375], [2.786, 4.532, 20.672], [8.039, 0.394, 20.961], [4.541, 9.453, 22.485], [8.038, 9.454, 22.486], [1.041, 9.458, 22.49], [9.74, 1.084, 18.248], [4.838, 4.378, 15.201], [5.108, 9.622, 14.996], [9.293, 2.398, 12.456], [1.564, 1.364, 15.699], [7.613, 1.602, 14.816], [10.152, 8.81, 13.673], [7.749, 0.436, 18.846], [3.855, 2.826, 12.125], [9.259, 2.459, 14.429], [0.222, 6.288, 14.439], [9.884, 4.359, 18.377], [9.412, 4.403, 14.316]]}, "run_times": ["melt and quench of 2 cells with the learned potential PET-MAD, 64 runs (156 atoms): 2,024 to 5,084 s each on 4 vCPUs (AMD EPYC, Intel Xeon).", "r²SCAN relaxation, 128 runs (156 atoms): 91 to 918 s each on 16 vCPUs (AMD EPYC, Intel Xeon).", "HSE06 single point, 4 runs (156 atoms): 401 to 711 s each on 16 vCPUs (AMD EPYC, Intel Xeon)."]}